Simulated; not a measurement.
{"formula": "Zr2RuZn3", "space_group": "R-3m", "property": "relaxed structure and formation energy", "method": {"name": "r²SCAN", "program": "dft", "known_error": "On alloys and other crystals with few anions or none in our tests, it missed measured formation enthalpies by 0.05 eV per atom and volumes by 1.5% on average. Its competing phases and elements may have used any of our builds. Put on one zero, their energies agreed within 0.13 meV per atom in nine of ten, but about one magnetic run in fifty ended in another state."}, "notes": ["A learned potential took the relaxation's first steps, and DFT finished it. No distortion of lower symmetry was looked for, except any that an order of spins or orbitals brings, so the crystal may be unstable against one.", "The hull is built from a list of measured and predicted phases of these elements, in the same method. Most of those were relaxed by a learned potential and then loosely by DFT, which in a few left the potential's cell as it was.", "In our tests the cohesive energies of 22 transition metals missed by 0.4 eV per atom on average, and a compound carries its elements' errors in proportion.", "The states at the Fermi level are averaged over about 0.1 eV.", "The formation energy is relative to ω-Zr (lower in r²SCAN than its usual form), hcp Ru and hcp Zn.", "Our list of phases has no other structure of this formula, so none was compared."], "caution": "Some of these results are doubtful; see the notes after them.", "values": {"formation_energy_eV_per_atom": -0.38, "energy_above_hull_meV_per_atom": 85, "cohesive_energy_eV_per_atom": 4.06, "band_gap_eV": 0.0, "states_at_fermi_level_per_eV_per_atom": 0.55, "unenhanced_sommerfeld_coefficient_mJ_per_K2_per_mol_of_atoms": 1.31, "density_g_per_cm3": 8.13, "volume_Å3_per_atom": 16.32, "magnetic_order": "ferrimagnetic", "kind_of_order_is_decided_in_this_method": true, "net_moment_μB_per_formula_unit": 1.17, "dimensions_of_bonding": 3, "is_polar": false, "nearest_neighbours_Å": {"Zn–Zn": 2.56, "Ru–Zn": 2.61, "Zr–Ru": 3.0}, "neighbours": {"Zr": "3 Ru at 3.00 Å, 9 Zn (6 at 3.04 and 3 at 3.05 Å) and 4 Zr (3 at 3.13 and 1 at 3.27 Å)", "Ru": "6 Zn at 2.61 Å and 6 Zr at 3.00 Å [icosahedron]", "Zn": "4 Zn at 2.56 Å, 2 Ru at 2.61 Å and 6 Zr (4 at 3.04 and 2 at 3.05 Å) [icosahedron]"}, "lowest_mixture_of_other_formulas": [{"formula": "ZrZn2", "space_group": "Fd-3m", "share_of_atoms": 0.5, "formation_energy_eV_per_atom": -0.374, "structure_is_from": "the Materials Project"}, {"formula": "ZrRu", "space_group": "Pm-3m", "share_of_atoms": 0.25, "formation_energy_eV_per_atom": -0.72, "structure_is_from": "the Materials Project"}, {"formula": "ZrRuZn4", "space_group": "F-43m", "share_of_atoms": 0.25, "formation_energy_eV_per_atom": -0.392, "structure_is_from": "Alexandria"}], "energy_above_that_mixture_meV_per_atom": 85}, "structure": {"cell": {"a": 5.124, "c": 12.921}, "sites": [["Zr", "6c", 0, 0, 0.3734], ["Ru", "3a", 0, 0, 0], ["Zn", "9d", 0.5, 0, 0.5]], "relaxed_in": "r²SCAN", "before_relaxation": {"source": "a calculated one from the Alexandria database", "space_group": "R-3m", "cell": {"a": 5.168, "c": 12.972}, "sites": [["Zr", "6c", 0, 0, 0.3733], ["Ru", "3a", 0, 0, 0], ["Zn", "9d", 0.5, 0, 0.5]]}}, "notes_on_the_results": {"notes": ["DFT often gives a metal weak moments that the real one lacks, so this one's may not be real."]}, "run_times": {"relaxation_and_ground_state": ["The learned potential PET-MAD, first guess at the structure, which DFT may not use (6 atoms): 10 s on 4 vCPUs (AMD EPYC).", "r²SCAN single point, 11 runs: from 8 s (6 atoms, 7×7×7 k-mesh, light settings) to 25 s (12 atoms, 200 k-points, spin-polarised, light settings) on 4 vCPUs (AMD EPYC), summing to 2.4 min.", "r²SCAN single point, 4 runs (12 atoms, spin-polarised, light settings): from 9 s to 14 s (both of those: 200 k-points) on 16 vCPUs (AMD EPYC), summing to 44 s.", "r²SCAN relaxation (6 atoms, 432 k-points, spin-polarised, 5 steps): 15 s on 16 vCPUs (Intel Xeon).", "r²SCAN single point with band energies (6 atoms, 1,024 k-points, bands at 247 k-points, spin-polarised): 10 s on 16 vCPUs (AMD EPYC).", "Together these used 29 vCPU-minutes."]}}